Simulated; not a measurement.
{"material": "amorphous SiO₂/largely crystalline HfO₂ with an oxide layer of 75% Mo and 25% La", "family": "dipole layers between amorphous silica and largely crystalline hafnia", "design": {"dopant": "Mo", "codopant": "La", "share": 25}, "added_cations_1e14_per_cm2": {"La": 1.81, "Mo": 5.44}, "method": "Learned potentials made this structure. NEP89 quenched the two films, and PET-MAD relaxed them, and then, with every mass set to 25 u, melted the middle of the stack at 5000 K, held it at 3200 K for 4.5 ps, cooled it to 1400 K in 9 ps and then to 100 K, and relaxed it. r²SCAN at 500 eV (PAW, Γ point, dipole correction) then relaxed it for up to 12 steps, towards 0.12 eV/Å. Atoms tagged 0 stayed where the potentials put them, and those tagged 2 moved as one body. The undoped stacks' and crystalline oxides' values were calculated beforehand in the DFT code, with the same PAW files. A threshold shift is the vacuum step of a blank, which is the same stack with a layer of HfO₂, less this stack's.", "check_against_measurements": "This method missed its check: for six elements, differences between mean shifts were 0.32 V off, where 0.25 was allowed and predicting no change gives 0.44. That supports a large change's direction, and not its size. The other quantities are unchecked. No measured shift was compared for Mo.", "limits": "There is no silicon channel, gate metal or fixed charge, and the layer was put at the interface by hand. The potentials have no explicit long-range electrostatics. PET-MAD's energies favour large dipoles more than r²SCAN's do, so it probably exaggerates differences between layers. The slab's free faces can set its gap. The melt's height is fixed by an assumed volume for each oxide, which the added thickness mostly repeats.", "note": "This is one small glass. Its step scatters from glass to glass by 0.6 to 1.2 V, depending on the layer, so only the mean of many is a prediction. A state's shares are as the DFT code divides it among the atoms, and another division would give other shares.", "zero_of_the_shifts": "The blank only adds HfO₂ to HfO₂, which should shift nothing, yet its vacuum step lies 0.26 ± 0.05 V from that of the stack with no layer, for an unknown cause. So the zero of these shifts is unsure by about that much, and those from the blank were mostly more negative than the measured ones.", "threshold_shift_of_all_cells_V": {"mean": -0.326, "standard_error": 0.084, "cells": 125, "mean_from_the_stack_with_no_layer": -0.053}, "r2SCAN": {"vacuum_step_hafnia_less_silica_eV": -1.925, "slab_gap_eV": 2.59, "highest_filled_state_shares": {"O": 0.95, "Si": 0.03, "Hf": 0.0, "Mo": 0.0, "La": 0.02}, "lowest_empty_state_shares": {"O": 0.38, "Si": 0.0, "Hf": 0.05, "Mo": 0.57, "La": 0.01}, "threshold_shift_V": 0.25, "largest_force_left_eV_per_angstrom": 0.075, "dopants": {"La": {"effective_coordination_number": 4.88, "oxygen_bond_angstrom": 2.417, "share_of_its_oxygens_on_Si": 0.22, "share_of_its_oxygens_on_Hf": 0.44}, "Mo": {"effective_coordination_number": 4.23, "oxygen_bond_angstrom": 1.807, "share_of_its_oxygens_on_Si": 0.07, "share_of_its_oxygens_on_Hf": 0.71}}, "Si_O_Si_bridges": 46, "oxygens_on_one_Si": 4, "O_O_bonds": 0}, "structure_from_the_learned_potentials": {"cell_angstrom": [10.5, 10.5, 31.0], "elements": "O O O Si O O O Si Si Si O O O O Si O O O O O O O O O O Si Si O O O Si Si O Si O O Si O O O Si Si Si O Si O O Si O O O O O O O O Si O Si O O Si Si O Si O Si Si O Si O O O Hf O O Hf O O Hf O O O Hf O O Hf Hf Hf O O Hf Hf O O O Hf Hf O O O O O O O Hf O Hf Hf Hf O O O O O O O Hf O O Hf O O Hf O Hf O O O Hf Hf O Hf O O O O O O O O Hf Hf O O O O O O Mo O O La Mo O Mo O O O O O O O O O O O O Mo Mo O Mo La", "tags": "10011101101011011000001010011010111000100000101001110010001011000011011122122111111212222111221121222212211112121222111122112111111121211222212111111111111111111111111111111", "positions_angstrom": [[3.284, 8.956, 12.204], [8.244, 7.063, 5.387], [1.873, 1.411, 7.206], [2.754, 5.247, 11.493], [4.073, 5.456, 12.448], [2.596, 6.372, 10.331], [1.326, 9.439, 7.475], [7.813, 5.505, 11.362], [9.497, 2.562, 9.757], [7.905, 9.722, 8.682], [7.938, 2.123, 9.912], [9.821, 8.393, 6.665], [8.688, 10.284, 11.866], [1.347, 5.314, 12.316], [4.308, 3.884, 6.595], [9.899, 1.041, 13.732], [7.738, 1.785, 15.389], [9.495, 9.501, 9.012], [7.973, 9.884, 5.471], [5.726, 4.216, 5.872], [7.394, 2.097, 5.739], [3.8, 10.243, 7.7], [10.182, 1.917, 11.096], [7.485, 3.846, 7.788], [7.452, 5.709, 9.762], [7.238, 3.66, 6.175], [0.405, 1.994, 6.955], [0.947, 10.343, 12.004], [3.474, 1.739, 12.328], [1.698, 5.361, 7.942], [5.378, 6.049, 13.248], [2.68, 9.256, 8.323], [3.03, 3.919, 10.588], [1.827, 9.084, 11.466], [5.563, 3.315, 10.377], [7.784, 0.582, 7.801], [1.443, 4.853, 6.411], [3.001, 4.612, 5.901], [7.63, 3.919, 11.795], [8.394, 4.509, 5.397], [8.338, 4.94, 8.646], [3.43, 1.327, 7.596], [1.965, 6.646, 8.881], [0.536, 7.417, 8.938], [7.097, 10.338, 11.506], [4.382, 4.26, 8.199], [9.461, 4.174, 9.586], [0.031, 8.687, 8.068], [7.431, 8.528, 7.644], [2.232, 9.454, 9.913], [0.865, 7.822, 11.857], [6.072, 9.323, 12.219], [0.649, 3.451, 6.318], [0.347, 5.81, 5.608], [6.979, 9.855, 9.964], [4.195, 2.248, 6.508], [9.213, 5.822, 5.923], [9.158, 5.789, 7.55], [6.892, 2.695, 11.013], [9.852, 1.128, 6.075], [5.971, 5.335, 14.565], [10.063, 0.645, 12.129], [8.248, 0.815, 6.248], [3.086, 7.684, 8.262], [8.273, 8.459, 6.228], [10.147, 2.132, 8.351], [0.135, 6.462, 12.473], [4.173, 3.381, 9.573], [3.798, 1.894, 9.068], [4.694, 8.976, 13.002], [10.313, 9.248, 18.89], [6.69, 6.284, 12.256], [9.201, 1.118, 23.337], [5.277, 9.954, 24.038], [7.809, 9.671, 20.355], [4.003, 2.812, 25.236], [5.476, 6.275, 23.726], [1.097, 2.555, 17.223], [4.571, 10.173, 14.107], [2.143, 4.214, 21.49], [9.567, 0.167, 16.814], [9.633, 7.978, 22.771], [0.171, 9.994, 21.34], [2.896, 7.837, 24.982], [9.211, 4.242, 19.695], [1.109, 4.488, 23.543], [5.37, 2.742, 23.695], [7.83, 1.075, 24.874], [0.439, 6.484, 23.525], [1.626, 7.3, 16.963], [8.174, 1.686, 20.44], [0.154, 7.95, 20.553], [2.656, 4.491, 24.845], [3.457, 9.792, 25.431], [8.937, 3.892, 22.964], [7.219, 7.085, 22.706], [0.038, 2.686, 23.802], [2.72, 1.319, 17.105], [6.076, 8.223, 24.527], [6.925, 6.062, 25.223], [3.863, 4.395, 23.2], [6.391, 4.46, 23.319], [6.076, 8.346, 16.759], [8.79, 9.596, 24.836], [1.202, 8.432, 24.073], [8.825, 6.078, 18.46], [6.727, 6.807, 18.974], [6.56, 0.672, 21.139], [7.937, 3.608, 21.19], [8.052, 7.696, 24.397], [5.993, 2.656, 21.485], [9.199, 2.745, 25.355], [1.684, 4.366, 19.502], [1.526, 2.821, 25.408], [1.627, 6.246, 25.287], [1.18, 0.829, 23.867], [2.765, 10.037, 21.395], [2.139, 6.185, 18.625], [5.39, 0.887, 19.606], [5.105, 6.794, 21.15], [10.288, 9.925, 23.274], [3.93, 7.865, 23.324], [4.215, 6.052, 18.298], [4.359, 2.558, 19.569], [6.214, 0.132, 25.613], [6.998, 7.814, 20.821], [1.654, 10.023, 17.14], [5.107, 8.8, 19.423], [8.829, 7.173, 20.328], [3.878, 8.523, 21.1], [9.016, 0.347, 18.981], [4.06, 4.598, 20.453], [7.963, 4.388, 24.721], [4.137, 2.736, 17.502], [6.494, 1.014, 23.309], [1.092, 6.263, 21.672], [7.724, 5.374, 16.848], [6.724, 2.827, 25.204], [9.355, 6.121, 24.733], [3.88, 1.016, 23.36], [4.082, 6.103, 25.245], [1.633, 1.072, 20.781], [2.756, 1.211, 25.006], [2.75, 1.244, 19.114], [4.405, 0.008, 17.007], [5.967, 3.924, 18.844], [2.595, 1.567, 15.04], [9.262, 7.614, 17.131], [8.813, 2.392, 17.799], [3.97, 1.423, 13.906], [0.253, 6.622, 19.046], [0.109, 1.599, 19.451], [8.096, 7.007, 15.153], [5.436, 5.509, 19.576], [6.948, 5.216, 20.799], [0.46, 8.693, 16.894], [5.697, 9.411, 21.958], [6.555, 1.346, 11.872], [7.207, 0.038, 17.881], [9.31, 6.078, 11.557], [10.237, 4.786, 17.422], [5.171, 2.584, 14.406], [7.891, 9.593, 14.758], [2.409, 7.653, 19.953], [4.961, 7.563, 13.716], [3.12, 2.454, 21.222], [0.761, 2.695, 21.826], [0.08, 8.932, 15.242], [5.678, 9.608, 17.843], [8.841, 0.469, 15.184], [9.983, 6.566, 13.934], [10.277, 3.221, 18.262], [6.233, 3.694, 16.299]]}, "structure_after_r2SCAN": {"cell_angstrom": [10.5, 10.5, 31.0], "elements": "O O O Si O O O Si Si Si O O O O Si O O O O O O O O O O Si Si O O O Si Si O Si O O Si O O O Si Si Si O Si O O Si O O O O O O O O Si O Si O O Si Si O Si O Si Si O Si O O O Hf O O Hf O O Hf O O O Hf O O Hf Hf Hf O O Hf Hf O O O Hf Hf O O O O O O O Hf O Hf Hf Hf O O O O O O O Hf O O Hf O O Hf O Hf O O O Hf Hf O Hf O O O O O O O O Hf Hf O O O O O O Mo O O La Mo O Mo O O O O O O O O O O O O Mo Mo O Mo La", "tags": "10011101101011011000001010011010111000100000101001110010001011000011011122122111111212222111221121222212211112121222111122112111111121211222212111111111111111111111111111111", "positions_angstrom": [[3.346, 9.042, 12.146], [8.244, 7.063, 5.387], [1.873, 1.411, 7.206], [2.772, 5.285, 11.494], [4.102, 5.536, 12.422], [2.606, 6.385, 10.321], [1.326, 9.439, 7.475], [7.841, 5.581, 11.348], [9.515, 2.605, 9.733], [7.905, 9.722, 8.682], [7.959, 2.183, 9.918], [9.821, 8.393, 6.665], [8.766, 10.359, 11.87], [1.374, 5.393, 12.339], [4.308, 3.884, 6.595], [9.998, 1.347, 13.602], [7.916, 2.278, 15.188], [9.495, 9.501, 9.012], [7.973, 9.884, 5.471], [5.726, 4.216, 5.872], [7.394, 2.097, 5.739], [3.8, 10.243, 7.7], [10.263, 1.975, 11.024], [7.485, 3.846, 7.788], [7.48, 5.752, 9.75], [7.238, 3.66, 6.175], [0.405, 1.994, 6.955], [1.009, 10.416, 12.01], [3.743, 1.839, 12.234], [1.698, 5.361, 7.942], [5.405, 6.181, 13.177], [2.68, 9.256, 8.323], [3.047, 3.945, 10.602], [1.875, 9.16, 11.448], [5.581, 3.344, 10.366], [7.784, 0.582, 7.801], [1.443, 4.853, 6.411], [3.001, 4.612, 5.901], [7.636, 4.004, 11.796], [8.394, 4.509, 5.397], [8.338, 4.94, 8.646], [3.43, 1.327, 7.596], [1.965, 6.646, 8.881], [0.536, 7.417, 8.938], [7.166, 10.417, 11.522], [4.382, 4.26, 8.199], [9.484, 4.214, 9.579], [0.031, 8.687, 8.068], [7.431, 8.528, 7.644], [2.238, 9.506, 9.893], [0.919, 7.893, 11.805], [6.14, 9.428, 12.276], [0.649, 3.451, 6.318], [0.347, 5.81, 5.608], [7.023, 9.894, 9.994], [4.195, 2.248, 6.508], [9.213, 5.822, 5.923], [9.158, 5.789, 7.55], [6.918, 2.765, 11.017], [9.852, 1.128, 6.075], [6.018, 5.489, 14.484], [10.14, 0.743, 12.077], [8.248, 0.815, 6.248], [3.086, 7.684, 8.262], [8.273, 8.459, 6.228], [10.147, 2.132, 8.351], [0.182, 6.568, 12.463], [4.178, 3.383, 9.578], [3.798, 1.894, 9.068], [4.718, 9.104, 12.996], [10.392, 9.904, 18.7], [6.706, 6.41, 12.178], [9.275, 1.849, 23.122], [5.352, 10.686, 23.823], [7.865, 10.398, 20.169], [4.078, 3.543, 25.021], [5.551, 7.006, 23.51], [1.141, 3.222, 16.985], [4.532, 10.28, 14.105], [2.19, 4.926, 21.276], [9.674, 0.742, 16.709], [9.717, 8.704, 22.566], [0.202, 10.727, 21.124], [2.971, 8.569, 24.767], [9.297, 4.904, 19.509], [1.183, 5.219, 23.328], [5.445, 3.473, 23.48], [7.905, 1.806, 24.659], [0.514, 7.215, 23.31], [1.645, 7.928, 16.777], [8.218, 2.411, 20.229], [0.229, 8.656, 20.347], [2.731, 5.222, 24.63], [3.532, 10.524, 25.216], [9.006, 4.624, 22.75], [7.297, 7.806, 22.496], [0.113, 3.417, 23.587], [2.748, 1.984, 16.902], [6.151, 8.954, 24.312], [7.0, 6.794, 25.008], [3.938, 5.126, 22.985], [6.466, 5.192, 23.104], [6.029, 9.004, 16.545], [8.865, 10.327, 24.621], [1.277, 9.164, 23.858], [8.85, 6.728, 18.339], [6.747, 7.587, 18.764], [6.597, 1.408, 20.91], [7.991, 4.33, 20.98], [8.126, 8.428, 24.182], [6.055, 3.393, 21.294], [9.274, 3.476, 25.14], [1.714, 5.005, 19.27], [1.6, 3.552, 25.193], [1.702, 6.978, 25.072], [1.255, 1.56, 23.652], [2.786, 10.719, 21.219], [2.182, 6.852, 18.43], [5.464, 1.662, 19.359], [5.178, 7.506, 20.943], [10.363, 10.656, 23.059], [4.005, 8.596, 23.109], [4.284, 6.81, 18.074], [4.373, 3.293, 19.338], [6.289, 0.863, 25.398], [7.064, 8.533, 20.615], [1.734, 10.632, 16.942], [5.102, 9.567, 19.212], [8.894, 7.914, 20.148], [3.919, 9.23, 20.884], [9.084, 1.034, 18.805], [4.063, 5.365, 20.227], [8.037, 5.12, 24.506], [4.145, 3.418, 17.287], [6.568, 1.745, 23.094], [1.198, 6.97, 21.471], [7.777, 5.955, 16.761], [6.799, 3.559, 24.989], [9.43, 6.852, 24.518], [3.955, 1.747, 23.145], [4.156, 6.834, 25.03], [1.692, 1.778, 20.576], [2.831, 1.942, 24.791], [2.804, 1.91, 18.913], [4.493, 0.752, 16.757], [5.97, 4.631, 18.651], [2.625, 1.951, 14.827], [9.292, 8.224, 16.988], [8.876, 3.076, 17.598], [4.088, 1.579, 13.864], [0.313, 7.27, 18.905], [0.176, 2.263, 19.239], [8.18, 7.461, 15.036], [5.469, 6.249, 19.342], [7.064, 5.956, 20.499], [0.502, 9.337, 16.744], [5.746, 10.141, 21.738], [6.636, 1.423, 11.898], [7.276, 0.659, 17.677], [9.339, 6.136, 11.586], [10.312, 5.473, 17.227], [5.321, 2.681, 14.41], [7.912, 10.047, 14.697], [2.471, 8.349, 19.73], [4.973, 7.674, 13.681], [3.173, 3.172, 21.005], [0.818, 3.41, 21.619], [0.073, 9.533, 15.082], [5.709, 10.287, 17.612], [8.931, 0.894, 15.056], [10.059, 6.817, 13.917], [10.359, 3.916, 18.052], [6.409, 4.049, 16.204]]}, "run_times": ["melt and quench of 2 cells with the learned potential PET-MAD, 64 runs (173 atoms): 2,351 to 5,609 s each on 4 vCPUs (AMD EPYC, Intel Xeon).", "r²SCAN relaxation, 127 runs (173 atoms): 161 to 933 s each on 16 vCPUs (AMD EPYC, Intel Xeon).", "HSE06 single point, 4 runs (173 atoms): 524 to 1,061 s each on 16 vCPUs (AMD EPYC, Intel Xeon)."]}